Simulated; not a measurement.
{"formula": "NaTl3Th2Te6", "space_group": "C2/m", "property": "relaxed structure and formation energy", "method": {"name": "r²SCAN+rVV10", "program": "our DFT code"}, "notes": ["A learned potential took the relaxation's first steps, and DFT finished it. No distortion of lower symmetry was looked for, except any that an order of spins or orbitals brings, so the crystal may be unstable against one.", "The values with spin–orbit coupling rest on a further run, with no atom moved. All the others leave it out. In our tests on ThN and ThTe, the coupling raised the formation energy by 0.01 eV per atom in our DFT code, but by 0.06 and 0.03 in VASP.", "The hull is built from a list of measured and predicted phases of these elements, in the same method. Most of those were relaxed by a learned potential and then loosely by DFT, which in a few left the potential's cell as it was.", "In our tests the cohesive energies of Th to Cm missed by up to 1 eV per atom.", "Without spin–orbit coupling, which lowers free atoms of Tl, Pb, Bi and Po, the cohesive energy is too high.", "A label such as Tl1 counts that element's sites, in the structure's order.", "The formation energy is relative to bcc Na, hcp Tl, fcc Th and trigonal Te.", "Our list of phases has no other structure of this formula, so none was compared.", "Thorium has no stable isotope, so this crystal is radioactive.", "The gap in r²SCAN+rVV10 is typically 20 to 30% too narrow, by our tests."], "values": {"formation_energy_eV_per_atom": -1.031, "energy_above_hull_meV_per_atom": 3, "cohesive_energy_eV_per_atom": 4.02, "band_gap_eV": 1.42, "gap_is_direct": false, "least_direct_gap_eV": 1.67, "density_g_per_cm3": 7.16, "volume_Å3_per_atom": 36.08, "magnetic_order": "none", "formation_energy_with_spin_orbit_eV_per_atom": -0.995, "band_gap_with_spin_orbit_eV": 1.33, "least_direct_gap_with_spin_orbit_eV": 1.55, "dimensions_of_bonding": 3, "is_polar": false, "nearest_neighbours_Å": {"Th–Te": 3.12, "Na–Te": 3.23, "Tl–Te": 3.39}, "neighbours": {"Na": "6 Te (2 at 3.23 and 4 at 3.30 Å) [NaTe₆ octahedron, angles 87 to 93°]", "Tl1": "6 Te (2 at 3.40 and 4 at 3.48 Å) [TlTe₆ octahedron, angles 81 to 99°]", "Tl2": "6 Te (2 at 3.39 and 4 at 3.48 Å) [TlTe₆ octahedron, angles 80 to 102°]", "Th": "6 Te (2 at 3.12 and 4 at 3.14 Å) [ThTe₆ octahedron, angles 86 to 93°]", "Te1": "2 Th at 3.12 Å, 1 Na at 3.23 Å and 3 Tl (1 at 3.40 and 2 at 3.48 Å)", "Te2": "2 Th at 3.14 Å, 1 Na at 3.30 Å and 3 Tl (1 at 3.39 and 2 at 3.48 Å)"}, "lowest_mixture_of_other_formulas": [{"formula": "Tl2ThTe3", "space_group": "C2/m", "share_of_atoms": 0.75, "formation_energy_eV_per_atom": -0.927, "structure_is_from": "Alexandria"}, {"formula": "Na2ThTe3", "space_group": "C2/m", "share_of_atoms": 0.25, "formation_energy_eV_per_atom": -1.354, "structure_is_from": "Alexandria"}], "energy_above_that_mixture_meV_per_atom": 3}, "structure": {"cell": {"a": 7.88, "b": 13.615, "c": 8.474, "beta": 107.75}, "sites": [["Na", "2a", 0, 0, 0], ["Tl", "2d", 0, 0.5, 0.5], ["Tl", "4h", 0, 0.1614, 0.5], ["Th", "4g", 0, 0.3326, 0], ["Te", "4i", 0.2741, 0, 0.7832], ["Te", "8j", 0.2503, 0.3255, 0.7743]], "relaxed_in": "r²SCAN+rVV10", "before_relaxation": {"source": "a calculated one, made by putting other elements into a structure from the Materials Project or the Crystallography Open Database and relaxing it with the learned potential PET-OMat", "space_group": "C2/m", "cell": {"a": 7.983, "b": 13.843, "c": 8.595, "beta": 108.21}, "sites": [["Na", "2a", 0, 0, 0], ["Tl", "2d", 0, 0.5, 0.5], ["Tl", "4h", 0, 0.1631, 0.5], ["Th", "4g", 0, 0.3329, 0], ["Te", "4i", 0.2781, 0, 0.785], ["Te", "8j", 0.2492, 0.3236, 0.7784]]}}, "notes_on_the_results": {"notes": ["Through its 6 Te, Na shares edges with 6 Tl and 6 Th, and corners with 6 Tl. Through its 6 Te, each Tl shares edges with 2 Na, 6 Tl and 4 Th, and corners with 2 Na and 4 Th. Through its 6 Te, Th shares edges with 3 Na, 6 Tl and 3 Th, and corners with 6 Tl.", "No moments survive from a start with parallel spins.", "The band gap is indirect, from the zone-boundary point k = (0, 0, 0.5) to the zone-boundary point k = (0.5, 0.5, −0.5). The least direct gap lies at the zone-boundary point k = (0, 0, 0.5). Here k is in the reciprocal axes of the conventional cell."], "on_the_method": {"known_error": "On compounds with a large volume per atom in our tests, it missed measured formation enthalpies by 0.06 eV per atom and volumes by 1.7% on average. Its competing phases and elements may have used any of our builds. Put on one zero, their energies agreed within 0.13 meV per atom in nine of ten, but about one magnetic run in fifty ended in another state."}}, "run_times": {"relaxation_and_ground_state": ["The learned potential PET-MAD, first guess at the structure, which DFT may not use (12 atoms): 12 s on 4 vCPUs (Intel Xeon).", "Our DFT code, r²SCAN+rVV10 single point, 2 runs (12 atoms): 9 s (18 k-points) and 13 s (3×3×3 k-mesh, spin-polarised) on 4 vCPUs (Intel Xeon 6975P-C).", "Our DFT code, r²SCAN+rVV10 relaxation, 2 runs (12 atoms): 24 s (100 k-points, 2 steps) and 29 s (3×3×3 k-mesh, 6 steps) on 4 vCPUs.", "Our DFT code, r²SCAN+rVV10 single point with band energies, 2 runs (12 atoms, 3×3×3 k-mesh): 21 s (bands at 39 k-points) and 61 s (bands at 81 k-points) on 4 vCPUs.", "Our DFT code, r²SCAN+rVV10+SOC single point with band energies (12 atoms, 18 k-points, bands at 12 k-points): 26 s on 4 vCPUs (AMD EPYC 9R45).", "Together these used 13 vCPU-minutes."]}}